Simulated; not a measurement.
{"formula": "CaMg11Rh", "space_group": "C2/m", "property": "optical response and colour of a metal", "method": {"name": "r²SCAN", "program": "dft", "known_error": "In our tests on 21 metals, its reflectance near 633 nm missed the measured one by 4 percentage points in the median, but by 19 to 28 in copper, TiN and AuAl₂, and in an earlier test by 38 in VN."}, "notes": ["The spectrum is that of independent particles, without local fields or spin–orbit coupling. The free electrons' damping isn't calculated, but taken as 0.1 eV. The transitions between bands are smeared by 0.1 eV, and their lifetimes, which would smooth peaks and dips, are left out.", "A reflectance is a flat surface's at normal incidence, and the colour is that of its mirror reflection in daylight. They and ε are means over polarisations. The film is free-standing and has that mean ε, and the sunlight is AM1.5G. The sphere is far smaller than the wavelength, and a value for a range is a mean over photon energy.", "The lowest plasmon is taken as the first energy at which ε₁ rises through zero with an ε₂ under 2, or under 5 if that zero is sharp. The strongest peak of energy loss can lie far higher. Over 8 eV ε₁ often grazes zero, so the plasmon can be many eV wide, and another zero could have counted. Its energy hasn't been tested against measurement."], "structure": {"cell": {"a": 5.734, "b": 14.284, "c": 7.675, "beta": 111.45}, "sites": [["Ca", "2a", 0, 0, 0], ["Mg", "2c", 0, 0, 0.5], ["Mg", "4e", 0.25, 0.25, 0], ["Mg", "8j", 0.0938, 0.3968, 0.224], ["Mg", "8j", 0.199, 0.1666, 0.3628], ["Rh", "2d", 0, 0.5, 0.5]], "relaxed_in": "r²SCAN", "starting_structure": "a calculated one from the Alexandria database"}, "values": {"unscreened_plasma_energy_of_free_electrons_eV": 4.35, "least_unscreened_plasma_energy_over_polarisations_eV": 4.04, "polarisation_of_plasmon_and_onset": "in the direction in which the crystal conducts best", "lowest_plasmon_eV": 10.87, "interband_onset_eV": null, "reflectance_percent": {"450 nm": 73, "550 nm": 72, "633 nm": 74, "650 nm": 74}, "permittivity_at_633_nm": {"ε1": -16, "ε2": 15}, "interband_ε2": {"0.5 eV": 134, "0.75 eV": 76, "1 eV": 42, "1.25 eV": 27, "1.5 eV": 20, "2 eV": 14, "3 eV": 6.6, "5 eV": 1.9}, "plasmonic_quality_−ε1/ε2_at_633_nm": 1.1, "colour_CIELAB": {"L*": 88, "a*": 1, "b*": 0, "C*": 1}, "sunlight_absorbed_by_an_opaque_piece_percent": 23, "daylight_through_a_10_nm_film_percent": 27, "width_of_hyperbolic_range_eV": 0.0, "absorption_of_a_small_sphere_in_water_um2_per_um3": {"400 to 700 nm": 15, "700 to 1350 nm": 3.1}, "mean_interband_ε2_from_800_to_2500_nm": 53}, "ground_state": {"method": "r²SCAN", "program": "dft", "energy_above_hull_meV_per_atom": 43, "magnetic_order": "none"}, "notes_on_the_results": {"notes": ["The free electrons' plasma energy is 4.35 eV (4.6 perpendicular to the ab plane, 4.4 along a and 4.0 along b). The plasmon is given for light polarised in the direction in which the crystal conducts best. With the transitions between bands, the lowest plasmon lies at 10.87 eV, where that polarisation's ε₁ rises through zero and ε₂, with the free electrons' part, is 0.29.", "For light polarised in the direction in which the crystal conducts best, the ε₂ of the transitions between bands is already over 1 at 0.3 eV, the lowest energy that is looked at, so no onset is given. A clear window, in which it stays under 1 just above the plasmon, is looked for only where the plasmon lies under 5 eV.", "The absorption of a small sphere of it in water has no strong, clear peak between 0.5 and 5 eV, but rises to 283 μm² per μm³ by 5 eV. The sphere's plasmon needs ε₁ near −3.5 and a small ε₂."]}, "run_times": {"this_property": ["r²SCAN single point with independent-particle optics (13 atoms, 240 k-points, 164 bands, k·p interpolation between the k-points): 55 s on 16 vCPUs (AMD EPYC)."]}}